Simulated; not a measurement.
{"formula": "MgSeO3", "space_group": "Pnma", "property": "vacancy", "of": {"defect": "Mg vacancy", "charge": 0}, "method": {"name": "r²SCAN supercell, relaxed in a fixed cell", "program": "dft", "known_error": "In 25 pure metals the vacancy's energy was 0.3 eV from the measured one on average and up to 1.1 eV off, and five vacancies other than O's in compounds with a gap were 0.2 to 1.1 eV too low; no alloy or metallic compound was checked, and of magnetic compounds only two oxides, whose O vacancies were 0.3 and 0.9 eV too high."}, "notes": ["It is in a supercell of 80 atoms that repeats every 10.0 Å.", "In the compound the chemical potential of Mg is at most its element's, and wherever it is lower, the vacancy costs less by as much.", "Only the neutral defect was calculated, though in a crystal with a gap a charged one may cost less.", "The remaining notes are on the crystal's structure and ground state.", "A real form can lie above another if it is made at high pressure or temperature. DFT can also misrank two forms, as r²SCAN puts rutile above anatase, and hcp Co above bcc.", "The gap in r²SCAN is typically 20 to 30% too narrow, by our tests."], "caution": "Some of these results are doubtful; see the notes after them.", "values": {"formation_energy_with_its_atom_put_in_its_element_eV": 8.51, "the_same_with_no_atom_moved_eV": 9.79, "element_as": "hcp Mg (space group P6_3/mmc)", "change_of_net_moment_muB": 2.0}, "structure": {"cell": {"a": 5.933, "b": 7.663, "c": 5.004}, "sites": [["Mg", "4a", 0, 0, 0], ["Se", "4c", 0.0224, 0.25, 0.4819], ["O", "4c", 0.0691, 0.25, 0.8208], ["O", "8d", 0.1825, 0.0787, 0.3619]], "relaxed_in": "r²SCAN", "starting_structure": "a calculated one from the Materials Project"}, "ground_state": {"method": "r²SCAN", "program": "dft", "energy_above_hull_meV_per_atom": 37, "magnetic_order": "none"}, "notes_on_the_results": {"notes": ["Relaxing moves the nearest atoms: 6 O by 0.21 Å outwards on average.", "The crystal's gap in r²SCAN is 4.66 eV, and the vacancy leaves 2.0 empty states about 0.2 eV above the valence band.", "Many real oxides, nitrides and halides trap a hole on one or two anions beside a cation's vacancy, and a functional without exact exchange tends to spread it. So such a vacancy's empty levels may lie much deeper in the gap, and nothing here shows that it is a shallow acceptor.", "A learned potential (PET-OMat) gave DFT its first guess, and found no other low minimum by pushing the atoms around this vacancy. Four further starting structures for DFT had a new bond between two of the vacancy's anions. Those gave no clearly lower form. Also relaxed: the same site from a starting structure with bonded anions, 0.65 eV higher (its largest move is O's 1.74 Å and its shortest new contact is O–O at 1.42 Å); the same site from a starting structure with bonded anions, 1.14 eV higher (its largest move is O's 1.20 Å and its shortest new contact is O–O at 1.45 Å); the same site from a starting structure with bonded anions, 1.68 eV higher (its largest move is O's 1.05 Å and its shortest new contact is O–O at 1.44 Å); the same site from a starting structure with bonded anions, 2.02 eV higher.", "The remaining notes are on the crystal's structure and ground state.", "The crystal lies 37 meV per atom above another structure of this formula, one built by analogy with a form of NiSeO₃, in space group C2/c."]}, "run_times": {"this_property": ["The learned potential PET-OMat, relaxations of a supercell with a vacancy (79 atoms, 1 defect position): 53 s on 16 vCPUs (AMD EPYC).", "r²SCAN relaxation in a fixed cell, 7 runs (8 k-points): from 20 s (80 atoms, 5 steps) to 65 s (79 atoms, 13 steps) on 16 vCPUs (AMD EPYC), summing to 5.2 min.", "r²SCAN single point, 14 runs (79 atoms, spin-polarised): from 23 s (8 k-points) to 56 s (3×3×3 k-mesh) on 16 vCPUs (AMD EPYC), summing to 8.3 min.", "r²SCAN single point, 2 runs (20 atoms): 10 s (32 k-points) and 19 s (108 k-points) on 4 vCPUs (AMD EPYC).", "Together these used 3.9 vCPU-hours.", "Its runs, timed or not, include those on the perfect crystal, but not any shared ones behind its element's energy."]}}